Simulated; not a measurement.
{"defect": "Fe in place of Ga", "passivant": "H", "place": "3.2 Å into the GaN from interface 1, the Ga face, (0001), of GaN under Si₃N₄", "stack": "Si₃N₄ on the polar faces of GaN", "series": ["H beside an impurity on one Ga site of GaN (at Ga120) in a stack of Si₃N₄ on the polar faces of GaN, by the impurity"], "model": "The clean cell has 292 atoms and is 11.5 × 11.5 Å in the plane. It repeats 12 Å of GaN and 11 Å of amorphous Si₃N₄, with no vacuum. In the plane the GaN has r²SCAN's lattice constant (a = 3.184 Å). The film is one small network of about 3.0 g/cm³, which stands in for the glass. 10% of its atoms are H, which its band edges and permittivity leave out. Interface 1 has 13 Ga–N bonds to the film. Interface 2 has seven N–Si bonds to the film, with three threefold N atoms left unbonded to it. Both faces' bonding was chosen by counting electrons, to fill every bond and to offset the crystal's polarisation. In r²SCAN the highest filled level, which lies mostly on N in the film, is 0.4 eV over the channel's valence edge. The cell has one twofold N atom, five fourfold N atoms and one fivefold Si atom. The cell is one of 48 networks that were annealed by switching bonds under a model of springs, with 21 H atoms on chosen sorts of site. The learned potential PET-MAD relaxed the lowest, and r²SCAN chose among eight for a low energy, a clean gap, a small field in the channel and a usual density. The cell was aged until 47 anneals and pushes with PET-MAD proposed nothing that r²SCAN put 0.01 eV lower. r²SCAN then relaxed its atoms and its period. A real interface has many local structures, and this is only one.", "method": "Plane-wave PAW DFT in our DFT code, with waves that fade out about a cutoff of 510 eV and end at 561, the one k-point (¼, ¼, ¼) and 0.01 eV of Gaussian smearing. The meta-GGA r²SCAN and the screened hybrid HSE06 each relaxed all the atoms, at a fixed lattice. The learned potential PET-MAD, which knows no charge, relaxed 52 starts of the bare defect and 144 with the passivant, and proposed their forms. Rough neutral single points, and then the relaxed states' orbitals, suggested which charges could be stable with the Fermi level between about 0.0 and 3.5 eV on HSE06's scale below. No charge past ±4 was tried, nor past ±2 in a cell that differs from the clean one only by an O atom or an added H. r²SCAN relaxed the likeliest forms, and any that were built by rule, with the charge +4, +3, +2, +1, 0, −1, −2, −3 or −4 when bare and +4, +3, +2, +1, 0, −1, −2, −3 or −4 with the passivant. In each charge that the bare defect or the passivated one held, it also relaxed any new form among the lowest two that another learned potential found from those forms and 32 or more distortions. For the bare and the passivated defect that search had two rounds, whose starts and forms are counted together, repeats included. The second had more and other distortions, and handed up to twice as many forms to r²SCAN. HSE06 relaxed the lowest of them, and further starts. Each charge's lowest state was then solved again with a free spin and a search for lower electronic states. A charge counts only if it stays at the defect, and its periodic images are removed by this study's own solution of Komsa and Pasquarello's model for layered dielectrics. The single points are only of the charges that HSE06 holds. So small a cell can't show a shallow level. A layer's band edges are calculated apart, in the same functional on a k-mesh, and lined up by the potential at its inner atoms. They are the bulk material's, and lack a thin layer's confinement, though a monolayer's are those of the lone sheet. A crystal's have r²SCAN's shift from spin–orbit coupling, which nothing else has, and a glass's lie in the tails of its bands. No energy has vibrations or temperature.", "known_errors": "Against 10 measured activation energies of H₂'s reaction with dangling bonds and of the H's loss, with zero-point terms, HSE06 was 0.35 eV off on average (16% of their size). That missed our marks, but beat predicting no change between like cases. The others' mean misses were: HISS 0.36 eV (17%), r²SCAN 0.39 eV (18%). At the Si and Ge of a channel, its barriers counted from H₂ in the gas were on average 0.33 eV too low (21%), and its energies to free an H atom 0.48 eV too high (18%). Some of the measured barriers count from H₂ dissolved in the oxide, which could move that first error by 0.1 eV (6%) either way. Those are all in Si, SiGe, SiC or SiO₂, and no other material's, passivant's or step's energy was checked. r²SCAN's anharmonic X–H stretches were on average 2.6% from 12 measured ones, some of them on free surfaces. That failed our check, as it did no better between like cases than predicting no change. Against 10 measured levels of dangling bonds at Si and SiC under SiO₂, HSE06 was 0.58 eV off on average (28% of the gap). That failed our check, as it did no better between like cases than predicting no change. On Si its +1/0 levels were on average 0.31 eV too low (28%), and its 0/−1 levels 0.13 eV too high (12%). On SiC those of a C adatom over a second-layer C, which may not be the measured centre, were 2.01 eV too high (62%). On the hollow site, which was tried afterwards, its +1/0 level was 0.43 eV too low (13%), and its 0/−1 level 0.92 eV too high (28%). Against 46 measured levels of main-group defects in bulk crystals, placed in the middle of such stacks' channels, HSE06 gave a value for 43, and was 0.13 eV off on average (7% of the gap). That missed our marks, but beat predicting no change between like cases. Against 24 measured levels of transition metals placed likewise, HSE06 was 0.18 eV off on average (13% of the gap). That passed our check. Against 9 measured levels in insulators, which are less surely assigned, HSE06 gave a value for 7, and was 0.54 eV off on average (8% of the insulator's calculated gap), mostly too low. That missed our marks, but beat predicting no change between like cases. Against 36 measured valence offsets at insulators, HSE06 was 0.73 eV off on average (36% of their size), mostly too low. That missed our marks, but beat predicting no change between like cases. HSE06's isotropic hyperfine couplings were a median of 22% from 9 measured ones. That missed our marks, but beat predicting no change between like cases. This stack's HSE06 barrier for holes from amorphous Si₃N₄ into GaN, at its (0001) face, is 0.10 eV (23%) over the median of 4 laboratories' measurements, which span 1.6 eV. This stack's HSE06 barrier for holes from GaN into amorphous Si₃N₄, at its (000-1) face, is 0.51 eV (11% of the latter layer's calculated gap) under the median of 2 laboratories' measurements. At the nitride's K centre (a dangling bond on Si with three N behind it), HSE06 had the neutral's spin on that Si, as measured, at 6 of 6 sites, and the measured negative U at 2 of 6 sites (with no value at 1). The mean of its two levels was 1.22 eV too low (27% of the gap). This is no independent check. A 4×4 k-mesh moved r²SCAN's formation energies of seven defects by up to 0.03 eV (about 1%) in a stack on Si that is 12 Å wide, and a Si vacancy's by 0.18 eV (about 5%) in one of 11 Å. The search for forms had one round unless the method says two, and it can miss a lower one, above all in a glass. After one round, a harder search put some charge over 0.1 eV lower in r²SCAN in 18 of 70 random defects, by 0.55 eV on average (19% of those formation energies) and up to 1.3. After two, a third round did so in 8 of 50 others, by 0.47 eV on average (23% of those formation energies) and up to 1.0. A state with fewer than two unpaired electrons had our DFT code's light search for lower electronic states, and its standard one lowered none of 180 such states. In 139 defects, VASP's r²SCAN levels on the same structures differed by 0.02 eV on average (0.8% of the first layer's HSE06 gap). In 73 cases drawn at random, a wider search from another seed found a passivated form over 0.1 eV lower in r²SCAN for 21, by up to 3.44 eV (74% of its binding energy). In 69 cases, VASP's r²SCAN binding energy on the same structures differed by 0.03 eV on average (0.5%).", "notes": ["The lone interstitial: In HSE06's charge +1 it brings the new bonds N5–Ga50 and N65–H293.", "In HSE06 the valence band of amorphous Si₃N₄ reaches into the gap of GaN, to 0.55 eV, so a level or a Fermi level under that lies in that band.", "With the passivant: In charge −1 the atoms ended in different forms in HSE06 and r²SCAN, so part of their difference is one of structure.", "With the passivant: In charge 0 it lies 1.5 Å into the GaN from interface 1, the Ga face, (0001), of GaN under Si₃N₄.", "With the passivant: In charge −1 it lies 1.4 Å into the GaN from interface 1, the Ga face, (0001), of GaN under Si₃N₄.", "With the passivant: At a level outside the gap of GaN, one of the two charges would in time give its carrier to those bands. It stays at the defect here, since this thin cell's gap is wider or its own atoms hold it."], "conventions": "Edges, levels and orbitals count from each functional's own valence edge of GaN, where that layer comes nearest to the bare defect, though a lone interstitial inside that layer counts from the edge at its own place. A built-in field makes that edge vary with depth, which moves any energy that changes the charge. A binding energy is what it takes to remove the passivant, and a reaction energy is negative where passivation gives energy off. An energy at an edge or at mid-gap has the Fermi level there in GaN, and each defect in its lowest held charge. Atoms keep their numbers in the clean stack, added ones follow those, and z runs across the layers. Each near atom is at its periodic image nearest the defect, so a bond may cross the cell's edge. An IAO charge is an atom's charge in our DFT code's intrinsic atomic orbitals.", "band_edges_eV": {"HSE06": {"GaN": {"valence": 0.0, "conduction": 3.21}, "amorphous Si₃N₄": {"valence": 0.55, "conduction": 4.99}}, "HISS": {"GaN": {"valence": 0.0, "conduction": 4.06}, "amorphous Si₃N₄": {"valence": 0.45, "conduction": 5.72}}, "TASK": {"GaN": {"valence": 0.0, "conduction": 3.11}, "amorphous Si₃N₄": {"valence": 0.63, "conduction": 5.15}}, "r²SCAN": {"GaN": {"valence": 0.0, "conduction": 2.36}, "amorphous Si₃N₄": {"valence": 0.61, "conduction": 4.16}}, "G₀W₀ from HSE06, in the bulk crystal, on HSE06's scale, with no like correction to the defect's levels": {"known_error": "G₀W₀'s edges aren't shown to be better than the hybrids'. It has no vertex terms or vibrations, its gap of Si is 1.41 eV, or 26% over the 1.12 measured at room temperature, and a start from r²SCAN made seven crystals' gaps 6 to 15% narrower.", "GaN": {"valence": -0.8, "conduction": 3.11}}}, "binding_energy_eV": {"against a free H atom": {"with both in charge 0": {"HSE06": 2.45, "HISS": 2.83, "r²SCAN": 2.22}, "with both in charge −1": {"HSE06": 1.03, "HISS": 0.91, "r²SCAN": 1.32}, "at the valence edge": {"HSE06": 3.64, "HISS": 4.08, "r²SCAN": 3.13}, "at mid-gap": {"HSE06": 2.45, "HISS": 2.83, "r²SCAN": 2.22}, "at the conduction edge": {"HSE06": 1.69, "HISS": 1.3, "r²SCAN": 2.07}}, "against interstitial H, as found at one place 4.9 Å into the GaN": {"at the valence edge, where HSE06 gives that the charge +1": {"HSE06": -0.08, "r²SCAN": -0.01}, "at mid-gap, where HSE06 gives that the charge +1": {"HSE06": 0.34, "r²SCAN": 0.26}, "at the conduction edge, where HSE06 gives that the charge +1": {"HSE06": 1.19, "r²SCAN": 1.3}}}, "reaction_energy_at_mid-gap_eV": {"exchanging atoms with H₂ molecules": {"HSE06": -0.19, "HISS": -0.57, "r²SCAN": 0.12}}, "effect on the gap of GaN": {"bare, it has a deep level in the gap; with the passivant, it has a deep level in the gap": ["HSE06", "HISS", "TASK", "r²SCAN"]}, "lowest_held_charges_as_the_Fermi_level_rises_through_that_gap": {"bare": {"HSE06": ["0", "−1"], "HISS": ["0", "−1"], "TASK": ["0", "−1"], "r²SCAN": ["0", "−1"]}, "passivated": {"HSE06": ["+1", "0"], "HISS": ["+1", "0"], "TASK": ["+1", "0"], "r²SCAN": ["+1", "0"]}}, "charge_transition_levels_eV": {"bare": {"0/−1": {"HSE06": 2.45, "HISS": 2.52, "TASK": 2.71, "r²SCAN": 2.22}}, "passivated": {"+1/0": {"HSE06": 1.18, "HISS": 1.25, "TASK": 1.45, "r²SCAN": 0.91}, "0/−1": {"HSE06": 3.87, "HISS": 4.44, "TASK": 3.53, "r²SCAN": 3.11}}}, "agreement_of_the_functionals": {"spread_of_the_binding_energy_at_mid-gap": "0.61 eV, or 25% of HSE06's binding energy", "all_give_the_reaction_with_the_elements_one_sign": false}, "bare_at_mid-gap_in_HSE06": [{"charge": "0", "net_spin_moment_mu_B": 5, "atoms": [{"atom": "Fe293", "bonds_angstrom": {"N97": 1.955, "N105": 1.965, "N104": 1.986, "N135": 2.051}, "bond_angles_degrees": [105.9, 106.0, 108.7, 110.5, 110.7, 114.7], "iao_charge": 1.65}], "new_bonds_angstrom": {"N97–Fe293": 1.96, "N104–Fe293": 1.99, "N105–Fe293": 1.96, "N135–Fe293": 2.05}, "largest_move_of_a_host_atom_angstrom": {"within 5 Å": 0.03, "beyond": 0.01}, "hirshfeld_spins": {"Fe293": 4.06}, "hyperfine_couplings_MHz": [{"atom": "Fe293", "isotope": "Fe-57", "isotropic": -20.0, "principal_values": [-20.3, -20.0, -19.8]}, {"atom": "Ga150", "isotope": "Ga-69", "isotropic": 9.8, "principal_values": [8.5, 9.8, 11.0]}, {"atom": "N104", "isotope": "N-14", "isotropic": 5.4, "principal_values": [4.4, 4.5, 7.3]}, {"atom": "N105", "isotope": "N-14", "isotropic": 5.1, "principal_values": [4.0, 4.2, 7.2]}], "localised_orbitals": [{"eV": 3.34, "spin": "down", "filling": 0.0, "share_on_the_near_atoms": 0.95, "largest_shares": {"Fe293": 0.79}}, {"eV": 3.39, "spin": "down", "filling": 0.0, "share_on_the_near_atoms": 0.95, "largest_shares": {"Fe293": 0.79}}, {"eV": 3.54, "spin": "down", "filling": 0.0, "share_on_the_near_atoms": 0.9, "largest_shares": {"Fe293": 0.65}}], "included_correction_for_periodic_images_eV": 0.0}], "passivated_in_HSE06": [{"charge": "+1", "net_spin_moment_mu_B": 5, "atoms": [{"atom": "Fe293", "bonds_angstrom": {"N104": 1.892, "N97": 1.898, "N105": 1.9, "N75": 2.341}, "bond_angles_degrees": [92.0, 93.1, 94.0, 119.3, 119.5, 120.4], "iao_charge": 1.58}, {"atom": "H294", "bonds_angstrom": {"N135": 1.022}, "iao_charge": 0.25}], "new_bonds_angstrom": {"N75–Fe293": 2.34, "N97–Fe293": 1.9, "N104–Fe293": 1.89, "N105–Fe293": 1.9, "N135–H294": 1.02}, "largest_move_of_a_host_atom_angstrom": {"within 5 Å": 0.34, "beyond": 0.05}, "hirshfeld_spins": {"Fe293": 3.96}, "hyperfine_couplings_MHz": [{"atom": "H294", "isotope": "H-1", "isotropic": -0.7, "principal_values": [-6.4, -6.2, 10.6]}, {"atom": "Fe293", "isotope": "Fe-57", "isotropic": -7.9, "principal_values": [-8.9, -7.4, -7.3]}, {"atom": "N75", "isotope": "N-14", "isotropic": 5.2, "principal_values": [4.1, 4.2, 7.3]}, {"atom": "Ga89", "isotope": "Ga-69", "isotropic": 3.5, "principal_values": [1.9, 2.9, 5.6]}], "localised_orbitals": [{"eV": 2.39, "spin": "down", "filling": 0.0, "share_on_the_near_atoms": 0.89, "largest_shares": {"Fe293": 0.65}}, {"eV": 2.57, "spin": "down", "filling": 0.0, "share_on_the_near_atoms": 0.94, "largest_shares": {"Fe293": 0.75}}, {"eV": 2.57, "spin": "down", "filling": 0.0, "share_on_the_near_atoms": 0.94, "largest_shares": {"Fe293": 0.75}}], "included_correction_for_periodic_images_eV": 0.1}, {"charge": "0", "net_spin_moment_mu_B": 4, "atoms": [{"atom": "Fe293", "bonds_angstrom": {"N104": 1.944, "N97": 1.946, "N105": 1.948}, "bond_angles_degrees": [116.4, 116.9, 117.2], "iao_charge": 1.27}, {"atom": "H294", "bonds_angstrom": {"N135": 1.03}, "iao_charge": 0.32}], "new_bonds_angstrom": {"N97–Fe293": 1.95, "N104–Fe293": 1.94, "N105–Fe293": 1.95, "N135–H294": 1.03}, "largest_move_of_a_host_atom_angstrom": {"within 5 Å": 0.79, "beyond": 0.04}, "hirshfeld_spins": {"Fe293": 3.54}, "hyperfine_couplings_MHz": [{"atom": "Fe293", "isotope": "Fe-57", "isotropic": -24.1, "principal_values": [-34.2, -19.1, -18.9]}, {"atom": "Ga114", "isotope": "Ga-69", "isotropic": 15.9, "principal_values": [14.4, 15.2, 18.0]}, {"atom": "Ga108", "isotope": "Ga-69", "isotropic": 15.1, "principal_values": [13.6, 14.5, 17.3]}, {"atom": "N104", "isotope": "N-14", "isotropic": 2.2, "principal_values": [1.6, 1.9, 3.3]}], "localised_orbitals": [{"eV": 0.67, "spin": "down", "filling": 1.0, "share_on_the_near_atoms": 0.91, "largest_shares": {"Fe293": 0.78}}, {"eV": 4.88, "spin": "down", "filling": 0.0, "share_on_the_near_atoms": 0.53, "largest_shares": {"Fe293": 0.4}}, {"eV": 4.91, "spin": "down", "filling": 0.0, "share_on_the_near_atoms": 0.51, "largest_shares": {"Fe293": 0.4}}, {"eV": 4.96, "spin": "down", "filling": 0.0, "share_on_the_near_atoms": 0.73, "largest_shares": {"Fe293": 0.59}}], "included_correction_for_periodic_images_eV": 0.0, "near_atoms_angstrom": {"N135": [0.06, 0.21, 1.12], "Ga149": [-0.41, -1.72, 0.76], "H294": [-0.03, -0.04, 2.12], "Fe293": [0.03, 0.04, -2.12], "Ga150": [-1.41, 1.49, 0.97], "Ga142": [2.0, 0.57, 1.12], "N105": [-1.35, 1.37, -2.46], "N97": [1.87, 0.57, -2.43], "N104": [-0.42, -1.81, -2.51], "N253": [-0.52, -1.87, 2.67], "H156": [-1.2, 1.41, 3.53], "N240": [2.62, 0.23, 3.03], "N155": [-1.94, 1.9, 2.99], "Ga82": [1.8, 0.55, -4.39], "Ga90": [-1.3, 1.32, -4.41], "Ga89": [-0.4, -1.75, -4.44], "N242": [0.19, 1.03, 4.69], "Si229": [1.91, 1.0, 4.3], "N75": [0.02, 0.04, -5.07]}}, {"charge": "−1", "net_spin_moment_mu_B": 3, "atoms": [{"atom": "Fe293", "bonds_angstrom": {"N104": 1.921, "N97": 2.04, "N105": 2.055, "Ga149": 2.935}, "bond_angles_degrees": [77.9, 106.0, 117.1, 117.6, 118.3, 118.5], "iao_charge": 1.05}, {"atom": "H294", "bonds_angstrom": {"N135": 1.025}, "iao_charge": 0.31}], "new_bonds_angstrom": {"N97–Fe293": 2.04, "N104–Fe293": 1.92, "N105–Fe293": 2.06, "N135–H294": 1.03, "Ga149–Fe293": 2.94}, "largest_move_of_a_host_atom_angstrom": {"within 5 Å": 0.97, "beyond": 0.09}, "hirshfeld_spins": {"Fe293": 3.18}, "hyperfine_couplings_MHz": [{"atom": "Ga149", "isotope": "Ga-69", "isotropic": -228.4, "principal_values": [-252.3, -216.6, -216.4]}, {"atom": "Fe293", "isotope": "Fe-57", "isotropic": -35.4, "principal_values": [-47.2, -37.4, -21.7]}, {"atom": "N135", "isotope": "N-14", "isotropic": -19.0, "principal_values": [-21.3, -18.1, -17.7]}, {"atom": "N133", "isotope": "N-14", "isotropic": -8.9, "principal_values": [-9.8, -8.5, -8.4]}], "localised_orbitals": [{"eV": 0.87, "spin": "up", "filling": 1.0, "share_on_the_near_atoms": 0.79, "largest_shares": {"Fe293": 0.37, "N104": 0.2, "N97": 0.1, "N105": 0.06}}, {"eV": 1.02, "spin": "up", "filling": 1.0, "share_on_the_near_atoms": 0.77, "largest_shares": {"Fe293": 0.35, "N105": 0.19, "N97": 0.16, "N104": 0.06}}, {"eV": 2.13, "spin": "down", "filling": 1.0, "share_on_the_near_atoms": 0.93, "largest_shares": {"Fe293": 0.84}}, {"eV": 2.89, "spin": "down", "filling": 1.0, "share_on_the_near_atoms": 0.78, "largest_shares": {"Fe293": 0.41, "Ga149": 0.17, "N135": 0.09}}], "included_correction_for_periodic_images_eV": 0.08}], "hydrogen's_vibrations_in_r²SCAN": {"charge": "0", "stretches_with_only_that_bond's_atoms_moving_per_cm": [{"bond": "N135–H294", "length_angstrom": 1.032, "with_H": {"harmonic": 3229, "anharmonic_fundamental": 3041}, "with_D": {"harmonic": 2359, "anharmonic_fundamental": 2259}}], "harmonic_modes_of_its_H_with_all_other_atoms_held_per_cm": [1020, 1144, 3131], "their_zero_point_energy_eV": {"H": 0.328, "D": 0.232}}, "higher_forms_with_the_passivant": {"charge +1": {"HSE06": [{"eV_higher": 0.04, "net_spin_moment_mu_B": 5, "new_bonds_angstrom": {"N97–Fe293": 1.9, "N104–Fe293": 1.91, "N105–Fe293": 1.91, "N135–H294": 1.04}}], "r²SCAN": [{"eV_higher": 0.07, "net_spin_moment_mu_B": 5, "new_bonds_angstrom": {"N97–Fe293": 1.91, "N104–Fe293": 1.92, "N105–Fe293": 1.92, "N135–H294": 1.05}}, {"eV_higher": 0.23, "net_spin_moment_mu_B": 5, "new_bonds_angstrom": {"N97–Fe293": 1.96, "N104–Fe293": 1.95, "N105–Fe293": 1.94, "N135–Fe293": 2.05, "N135–H294": 1.02}, "broken_bonds_angstrom": {"N135–Ga142": 2.93}}, {"eV_higher": 0.51, "net_spin_moment_mu_B": 3, "new_bonds_angstrom": {"N97–Fe293": 1.85, "N104–Fe293": 1.84, "N105–Fe293": 1.84, "N135–H294": 1.03}}, {"eV_higher": 0.65, "net_spin_moment_mu_B": 5, "new_bonds_angstrom": {"N97–Fe293": 1.91, "N104–H294": 1.02, "N105–Fe293": 1.92, "N135–Fe293": 1.93, "Fe293–H294": 1.97}}, {"eV_higher": 0.73, "net_spin_moment_mu_B": 5, "new_bonds_angstrom": {"N97–H294": 1.04, "N104–Fe293": 2.0, "N105–Fe293": 1.92, "N135–Fe293": 1.97, "Fe293–H294": 1.89}}, {"eV_higher": 0.79, "net_spin_moment_mu_B": 3, "new_bonds_angstrom": {"N97–Fe293": 1.87, "N104–H294": 1.02, "N105–Fe293": 1.87, "N135–Fe293": 1.9, "Fe293–H294": 1.95}}, {"eV_higher": 1.01, "net_spin_moment_mu_B": 5, "new_bonds_angstrom": {"N97–Fe293": 1.91, "N104–Fe293": 1.93, "N105–H294": 1.03, "N135–Fe293": 2.04, "Fe293–H294": 1.88}}, {"eV_higher": 1.05, "net_spin_moment_mu_B": 3, "new_bonds_angstrom": {"N97–H294": 1.02, "N104–Fe293": 1.87, "N105–Fe293": 1.86, "N135–Fe293": 1.9, "Fe293–H294": 1.88}}, {"eV_higher": 1.06, "net_spin_moment_mu_B": 1, "new_bonds_angstrom": {"N97–Fe293": 1.85, "N104–Fe293": 1.85, "N105–Fe293": 1.86, "N135–H294": 1.03}}, {"eV_higher": 1.8, "net_spin_moment_mu_B": 1, "new_bonds_angstrom": {"N97–Fe293": 1.92, "N97–H294": 1.02, "N104–Fe293": 1.94, "N105–Fe293": 1.93, "N135–Fe293": 1.99}, "broken_bonds_angstrom": {"Ga82–N97": 3.0}}, {"eV_higher": 1.85, "net_spin_moment_mu_B": 1, "new_bonds_angstrom": {"N97–H294": 1.02, "N104–Fe293": 1.89, "N105–Fe293": 1.87, "N135–Fe293": 1.89, "Fe293–H294": 1.86}}]}, "charge 0": {"HSE06": [{"eV_higher": 0.1, "net_spin_moment_mu_B": 4, "new_bonds_angstrom": {"N97–Fe293": 1.93, "N104–Fe293": 1.94, "N105–Fe293": 1.94, "N135–H294": 1.03}}], "r²SCAN": [{"eV_higher": 0.04, "net_spin_moment_mu_B": 4, "new_bonds_angstrom": {"N97–Fe293": 1.92, "N104–Fe293": 1.93, "N105–Fe293": 1.93, "N135–H294": 1.04, "Fe293–H294": 2.04}}, {"eV_higher": 0.19, "net_spin_moment_mu_B": 4, "new_bonds_angstrom": {"N97–Fe293": 1.94, "N104–H294": 1.03, "N105–Fe293": 1.95, "N135–Fe293": 1.97, "Fe293–H294": 1.92}}, {"eV_higher": 0.44, "net_spin_moment_mu_B": 4, "new_bonds_angstrom": {"N97–Fe293": 1.92, "N104–Fe293": 1.96, "N105–H294": 1.03, "N135–Fe293": 1.99, "Fe293–H294": 1.87}}, {"eV_higher": 0.5, "net_spin_moment_mu_B": 4, "new_bonds_angstrom": {"N97–H294": 1.03, "N104–Fe293": 1.96, "N105–Fe293": 1.93, "N135–Fe293": 2.0, "Fe293–H294": 1.85}}, {"eV_higher": 0.74, "net_spin_moment_mu_B": 4, "new_bonds_angstrom": {"N97–H294": 1.04, "N104–Fe293": 2.14, "N105–Fe293": 1.93, "N135–Fe293": 1.97, "Fe293–H294": 1.82}}, {"eV_higher": 1.04, "net_spin_moment_mu_B": 2, "new_bonds_angstrom": {"N97–Fe293": 1.88, "N104–Fe293": 1.95, "N105–Fe293": 1.89, "N135–H294": 1.05, "Fe293–H294": 2.0}}, {"eV_higher": 1.23, "net_spin_moment_mu_B": 2, "new_bonds_angstrom": {"N97–Fe293": 1.91, "N104–H294": 1.03, "N105–Fe293": 1.95, "N135–Fe293": 1.94, "Fe293–H294": 1.9}}, {"eV_higher": 1.47, "net_spin_moment_mu_B": 2, "new_bonds_angstrom": {"N97–H294": 1.03, "N104–Fe293": 1.94, "N105–Fe293": 1.94, "N135–Fe293": 1.96, "Fe293–H294": 1.83}}, {"eV_higher": 2.7, "net_spin_moment_mu_B": 0, "new_bonds_angstrom": {"N97–Fe293": 1.87, "N104–H294": 1.05, "N105–Fe293": 1.89, "N135–Fe293": 1.89, "Fe293–H294": 1.76}}, {"eV_higher": 2.78, "net_spin_moment_mu_B": 0, "new_bonds_angstrom": {"N97–Fe293": 1.88, "N104–H294": 1.03, "N105–Fe293": 1.91, "N135–Fe293": 1.89}}, {"eV_higher": 2.98, "net_spin_moment_mu_B": 0, "new_bonds_angstrom": {"N97–Fe293": 1.87, "N104–Fe293": 1.92, "N105–H294": 1.04, "N135–Fe293": 1.87, "Fe293–H294": 1.96}}, {"eV_higher": 3.07, "net_spin_moment_mu_B": 0, "new_bonds_angstrom": {"N97–H294": 1.04, "N104–Fe293": 1.92, "N105–Fe293": 1.88, "N135–Fe293": 1.88, "Fe293–H294": 1.94}}, {"eV_higher": 3.21, "net_spin_moment_mu_B": 0, "new_bonds_angstrom": {"N97–H294": 1.07, "N104–Fe293": 2.03, "N105–Fe293": 2.01, "N135–Fe293": 1.93, "Fe293–H294": 1.65}}]}, "charge −1": {"HSE06": [{"eV_higher": 0.08, "net_spin_moment_mu_B": 3, "new_bonds_angstrom": {"N97–Fe293": 1.9, "N104–Fe293": 2.11, "N105–Fe293": 1.97, "N135–H294": 1.05, "Fe293–H294": 2.0}}], "r²SCAN": [{"eV_higher": 0.05, "net_spin_moment_mu_B": 3, "new_bonds_angstrom": {"N97–Fe293": 1.95, "N104–H294": 1.04, "N105–Fe293": 2.13, "N135–Fe293": 1.97, "H160–Si201": 1.82, "Fe293–H294": 1.9}}, {"eV_higher": 0.26, "net_spin_moment_mu_B": 3, "new_bonds_angstrom": {"N97–Fe293": 2.07, "N104–Fe293": 2.04, "N105–H294": 1.04, "N135–Fe293": 1.96, "Fe293–H294": 1.82}}, {"eV_higher": 0.33, "net_spin_moment_mu_B": 3, "new_bonds_angstrom": {"N97–H294": 1.04, "N104–Fe293": 2.03, "N105–Fe293": 2.08, "N135–Fe293": 1.96, "Fe293–H294": 1.8}}, {"eV_higher": 0.66, "net_spin_moment_mu_B": 1, "new_bonds_angstrom": {"N97–Fe293": 1.97, "N104–Fe293": 2.13, "N105–Fe293": 1.99, "N135–Fe293": 2.13, "Fe293–H294": 1.47}}, {"eV_higher": 0.75, "net_spin_moment_mu_B": 1, "new_bonds_angstrom": {"N97–Fe293": 1.89, "N104–Fe293": 2.05, "N105–Fe293": 1.97, "N135–H294": 1.07, "Fe293–H294": 1.95}}, {"eV_higher": 0.78, "net_spin_moment_mu_B": 1, "new_bonds_angstrom": {"N97–Fe293": 2.04, "N104–H294": 1.04, "N105–Fe293": 2.01, "N135–Fe293": 1.96, "Fe293–H294": 1.87}}, {"eV_higher": 1.03, "net_spin_moment_mu_B": 1, "new_bonds_angstrom": {"N97–H294": 1.05, "N104–Fe293": 2.08, "N105–Fe293": 1.99, "N135–Fe293": 1.96, "Fe293–H294": 1.79}}]}}, "charges_tried_and_not_held_with_the_passivant": {"HSE06": {"+2": "the charge or a change of bonds went elsewhere in the stack", "−2": "an electron lay in the stack's own empty states, wholly or in part"}, "r²SCAN": {"+4": "a hole lay in the stack's own filled states, wholly or in part", "+3": "a hole lay in the stack's own filled states, wholly or in part", "−3": "the charge or a change of bonds went elsewhere in the stack", "−4": "an electron lay in the stack's own empty states, wholly or in part"}}, "run_times": ["r²SCAN relaxation in our DFT code, 19 runs (292 to 293 atoms): 60 to 903 s each on 16 vCPUs (AMD EPYC, Intel Xeon).", "search of the defect's forms with the learned potential PET-MAD, 6 runs (292 to 293 atoms): 174 to 1,210 s each on 16 vCPUs (AMD EPYC, Intel Xeon).", "r²SCAN single point with a search for lower states in our DFT code, 4 runs (292 to 293 atoms): 124 to 408 s each on 16 vCPUs (AMD EPYC, Intel Xeon).", "r²SCAN rough single points on the proposed forms in our DFT code, 20 runs (292 to 293 atoms): 112 to 399 s each on 16 vCPUs (AMD EPYC, AMD EPYC 9755, AMD EPYC 9R45, Intel Xeon, Intel Xeon 6975P-C).", "r²SCAN relaxation in our DFT code, 153 runs (292 to 293 atoms): 12 to 57 s each on one H100.", "relaxations with a learned potential, and not DFT, 17 runs (292 to 293 atoms): 5 to 19 s each on one shared H100.", "r²SCAN single point with a search for lower states in our DFT code, 9 runs (292 to 293 atoms): 20 to 45 s each on one H100.", "HSE06 relaxation in our DFT code (292 atoms): 520 s on 16 vCPUs (AMD EPYC).", "HSE06 single point with a search for lower states in our DFT code (292 atoms): 599 s on 32 vCPUs (AMD EPYC).", "HSE06 relaxation in our DFT code, 15 runs (292 to 293 atoms): 17 to 105 s each on one H100.", "HSE06 single point with a search for lower states in our DFT code, 8 runs (292 to 293 atoms): 39 to 153 s each on one H100.", "HISS single point with a search for lower states in our DFT code, 5 runs (292 to 293 atoms): 85 to 179 s each on one H100.", "HISS single point with a search for lower states in our DFT code (292 atoms): 620 s on 32 vCPUs (AMD EPYC).", "TASK single point with a search for lower states in our DFT code, 5 runs (292 to 293 atoms): 23 to 35 s each on one H100.", "TASK single point with a search for lower states in our DFT code (292 atoms): 135 s on 16 vCPUs (AMD EPYC).", "r²SCAN displacements of hydrogen in our DFT code (293 atoms): 1,960 s on 16 vCPUs (AMD EPYC 9755)."]}